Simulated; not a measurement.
{"formula": "Cu3PSe3S", "space_group": "Cm", "property": "point defect", "of": {"defect": "interstitial H"}, "method": {"name": "HSE06 supercell at one k-point, with the atoms held where r²SCAN left them after a search in PBEsol, and corrected for its size", "program": "VASP 6.6.1, with our DFT code for the band gap and the permittivities, our DFT code for the step to the valence-band top, and pydefect 0.10.1 for the correction", "known_error": "Hydrogen's levels were 0.09 eV from measured ones on average in eight semiconductors. Any check of this hybrid's levels against measurement, here or in the notes, used r²SCAN's step from the supercell's highest filled level to the valence-band top. None was repeated with the hybrid's own step, which is used here. That step is calculated in our DFT code, and is taken to be the same in VASP."}, "notes": ["Only its likeliest places were calculated, so a lower one may have been missed. Only the nearest neighbours are listed, so longer bonds may be left out.", "The remaining notes are on the crystal's structure and ground state.", "r²SCAN puts Cu's and Ag's filled d levels too high, so such a compound's gap is typically 0.6 to 1.1 eV too narrow, and can close."], "caution": "Some of these results are doubtful; see the notes after them.", "values": {"host_band_gap_eV": 1.13, "stable_charges": [1, -1], "transition_levels": [{"charges": "+1/-1", "above_valence_band_eV": 0.49, "below_conduction_band_eV": 0.64}]}, "structure": {"cell": {"a": 7.631, "b": 7.695, "c": 6.525, "beta": 125.21}, "sites": [["Cu", "2a", 0, 0, 0], ["Cu", "4b", 0.0215, 0.2646, 0.5257], ["P", "2a", 0.5215, 0, 0.0083], ["Se", "2a", 0.1551, 0, 0.7593], ["Se", "4b", 0.1388, 0.2603, 0.2568], ["S", "2a", 0.6315, 0, 0.7748]], "relaxed_in": "r²SCAN", "starting_structure": "a calculated one from the Open Quantum Materials Database"}, "ground_state": {"method": "r²SCAN", "program": "our DFT code", "energy_above_hull_meV_per_atom": 11, "magnetic_order": "none"}, "notes_on_the_results": {"notes": ["Charges from +1 to −1 were calculated, in a supercell of 48 atoms whose images lie 10.1 Å apart. There, at one mean-value k-point, away from Γ, VASP relaxed twelve defect structures with PBEsol, and then, with r²SCAN, the best at each charge that the defect held. A relaxation stops, often at its first step in the second functional, once it is predicted to gain under 4 meV more in the first or 8 meV in the second, and that gain is counted. One that runs out of steps may have up to 50 meV left. The size correction (after Kumagai and Oba) uses a static permittivity of 12.4 to 13.0 by axis, from our DFT code's perturbation theory with r²SCAN. That functional gives this crystal a direct gap of only 0.52 eV, so the permittivity is a rough one, from a coarse k-mesh that avoids the points of high symmetry.", "VASP then ran HSE06 on three of the defect's structures and on the perfect cell, with the atoms held. Those are the states that were stable in r²SCAN or might become so, and the hybrid hasn't tested any other charge. The valence-band top is the perfect cell's highest level, moved by HSE06's own step from its k-point to the true top, and the gap of 1.1 eV is HSE06's by our DFT code. The step from the perfect cell's highest filled level to the valence-band top is 0.28 eV, by two HSE06 runs in our DFT code on r²SCAN's structures: the perfect supercell at its one k-point, and the crystal's own cell on a k-mesh. Having only one k-point shifts that level, usually downwards through the exact exchange, and counting the step from it cancels that error.", "As the Fermi level rises through the gap, the defect's charge goes from +1 to −1. (+1/−1) lies 0.49 eV above the valence-band top and 0.64 eV below the conduction-band bottom. It takes more than one electron at once (negative U), and there the charge 0 lies 0.45 eV higher by a hydrogen-like estimate.", "Counting from the valence-band top, the study from r²SCAN's energies, in the same gap, has (+1/−1) at 0.51 eV.", "At a charge of +1, it has 1 Se at 1.56 Å and 1 Cu at 1.85 Å, and one Cu atom has moved 0.7 Å away from it. At a charge of −1, it has 1 P at 1.43 Å.", "The remaining notes are on the crystal's structure and ground state.", "The crystal lies 11 meV per atom above another structure of this formula, one from our own calculations in space group Pmn2_1."]}, "run_times": {"this_property": ["Our DFT code, r²SCAN single point (8 atoms, 60 k-points): 7 s on 4 vCPUs (Intel Xeon 6975P-C).", "Our DFT code, HSE06 single point with band energies (8 atoms, 100 k-points, bands at 3 k-points): 86 s on 16 vCPUs (AMD EPYC).", "Our DFT code, r²SCAN single point with band energies (8 atoms, 128 k-points, bands at 4 k-points): 14 s on 4 vCPUs (AMD EPYC).", "Our DFT code, r²SCAN DFPT permittivity and Born charges with their ground state (8 atoms, 60 k-points): 2.8 min on 16 vCPUs (AMD EPYC).", "Our DFT code, r²SCAN DFPT Γ-point phonons with their ground state (8 atoms, 60 k-points): 11 min on 16 vCPUs (AMD EPYC).", "pydefect, finite-size charge corrections, 14 runs: 2 to 3 s each on 4 vCPUs (AMD EPYC), summing to 36 s.", "Our DFT code, HSE06 single point of the perfect supercell for the step to the valence-band top (48 atoms, 1 k-point): 31 s on 16 vCPUs (Intel Xeon).", "Our DFT code, HSE06 single point with band edges for the step to the valence-band top (8 atoms, 125 k-points): 55 s on 16 vCPUs (Intel Xeon).", "Its runs, timed or not, include those on the perfect crystal, and the semilocal search for the defect's structures."]}}